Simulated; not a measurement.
{"formula": "BaInAlF6", "space_group": "P3m1", "property": "Seebeck coefficient against doping and temperature", "of": {"carriers": "electrons"}, "method": {"name": "Boltzmann equation at a constant relaxation time, on HSE06's bands with spin–orbit coupling, as our own script fitted them to its levels and r²SCAN's", "program": "The DFT code and BoltzTraP2 26.3.1", "known_error": "In our only tests with gaps over 1 eV in r²SCAN, on three oxides and TiCoSb, whose gaps reach 2.2 eV, it fell short of all 14 measured coefficients, typically by a third."}, "notes": ["BoltzTraP2 interpolated the bands from 208 k-points that symmetry leaves distinct, and misses further points near the edges by about 1 meV.", "Each mass is that of one parabolic band with as many electrons and the same conductivity or Seebeck coefficient.", "The values without an axis are for grains of all orientations side by side.", "While one sign of carrier conducts, the coefficient depends on how the relaxation time changes with energy, and not on its length. The second set of values has scattering in proportion to the density of states, which in doped crystals missed measurements by more, nearly always falling short, and sometimes had the wrong sign.", "Doping only moves the Fermi level in the static crystal's bands, which is crude at 10²¹ per cm³. Phonon drag and polarons are left out, and whether the crystal can be so doped or so heated isn't calculated.", "The remaining notes are on the crystal's structure and ground state.", "The gap of a halide in r²SCAN is typically 25 to 35% too narrow, by our tests."], "caution": "Some of these results are doubtful; see the notes after them.", "structure": {"cell": {"a": 5.639, "c": 4.739}, "sites": [["Ba", "1a", 0, 0, 0], ["In", "1b", "1/3", "2/3", 0.4555], ["Al", "1c", "2/3", "1/3", 0.6624], ["F", "3d", 0.514, 0.486, 0.8815], ["F", "3d", 0.8236, 0.1764, 0.4579]], "relaxed_in": "r²SCAN", "starting_structure": "a calculated one from the Alexandria database"}, "values": {"net_doping_per_cm3": [1e+18, 1e+19, 1e+20, 1e+21], "seebeck_coefficient_microvolt_per_K": {"300 K": [-583, -388, -212, -77], "600 K": [-700, -502, -308, -136], "900 K": [-755, -557, -360, -173]}, "seebeck_coefficient_with_scattering_by_density_of_states_microvolt_per_K": {"300 K": [-469, -276, -118, -32], "600 K": [-600, -403, -216, -68], "900 K": [-671, -473, -279, -107]}, "seebeck_coefficient_by_axis_microvolt_per_K": {"a": {"300 K": [-605, -409, -228, -79], "600 K": [-709, -511, -315, -136], "900 K": [-757, -559, -362, -171]}, "c": {"300 K": [-556, -361, -190, -74], "600 K": [-686, -488, -296, -135], "900 K": [-751, -553, -357, -176]}}, "conductivity_over_relaxation_time_1e18_per_ohm_m_s": {"300 K": [0.028, 0.28, 2.8, 26], "600 K": [0.026, 0.26, 2.5, 23], "900 K": [0.022, 0.22, 2.1, 19]}, "conductivity_over_relaxation_time_by_axis_1e18_per_ohm_m_s": {"a": {"300 K": [0.023, 0.23, 2.5, 25], "600 K": [0.024, 0.24, 2.4, 22], "900 K": [0.021, 0.21, 2.0, 19]}, "c": {"300 K": [0.038, 0.38, 3.5, 27], "600 K": [0.029, 0.29, 2.8, 24], "900 K": [0.024, 0.24, 2.3, 21]}}, "fermi_level_above_the_conduction_band_bottom_eV": {"300 K": [-0.1, -0.04, 0.04, 0.16], "600 K": [-0.27, -0.15, -0.02, 0.14], "900 K": [-0.47, -0.29, -0.11, 0.1]}, "conductivity_mass_in_electron_masses": {"300 K": [1.0, 1.0, 1.0, 1.1], "600 K": [1.1, 1.1, 1.1, 1.2], "900 K": [1.3, 1.3, 1.3, 1.5]}, "seebeck_mass_in_electron_masses": {"300 K": [2.0, 2.0, 2.3, 2.7], "600 K": [2.5, 2.5, 2.5, 2.6], "900 K": [2.5, 2.5, 2.5, 2.5]}, "highest_power_factor_over_relaxation_time_1e10_W_per_m_K2_s": {"300 K": 17, "600 K": 42, "900 K": 58}, "doping_at_that_power_factor_per_cm3": {"300 K": 4e+20, "600 K": 8e+20, "900 K": 1e+21}, "seebeck_coefficient_at_that_power_factor_microvolt_per_K": {"300 K": -118, "600 K": -151, "900 K": -173}, "gap_of_these_bands_eV": 5.08}, "ground_state": {"method": "r²SCAN", "program": "dft", "energy_above_hull_meV_per_atom": 50, "magnetic_order": "none"}, "notes_on_the_results": {"notes": ["The bands are r²SCAN's, corrected by a fit to HSE06's own levels at 53 k-points. Near the edges the fit misses a point that is left out of it by about 1 meV, on average.", "The bands have a gap of 5.08 eV, against a gap of 4.45 eV in r²SCAN with spin–orbit coupling.", "Within 0.3 eV of their bottom, the conduction bands have minima at A (one valley) and at M (3 valleys, 0.05 eV higher). Valleys with a barrier of under 15 meV between them count as one.", "The highest power factor is sought among the dopings of 10¹⁷ to 10²¹ per cm³ that give the coefficient the carriers' own sign, and leave the Fermi level within 0.5 eV of the gap. At 900 K it is still rising at one of those limits."]}, "run_times": {"this_property": ["r²SCAN+SOC single point with band energies, 2 runs (9 atoms, 80 k-points): 12 s (bands at 51 k-points) and 43 s (bands at 194 k-points) on 16 vCPUs (Intel Xeon).", "r²SCAN+SOC single point with band energies, 2 runs (9 atoms, 80 k-points): 15 s (bands at 9 k-points) and 22 s (bands at 12 k-points) on 4 vCPUs (Intel Xeon).", "Gaussian-process model of a hybrid's correction to the bands, 3 runs: 2 s each on 4 vCPUs (AMD EPYC), summing to 6 s.", "HSE06+SOC single point with band energies, 2 runs (9 atoms, 48 k-points, light settings): 2.4 min (bands at 23 k-points) and 2.9 min (bands at 18 k-points) on 16 vCPUs (Intel Xeon).", "BoltzTraP2, band interpolation and Boltzmann transport (9 atoms, 8 bands, 208 irreducible k-points): 5 s on 4 vCPUs (AMD EPYC).", "BoltzTraP2, band interpolation and search for valleys (9 atoms, 8 bands, 208 irreducible k-points): 3 s on 4 vCPUs (AMD EPYC).", "Together these used 1.7 vCPU-hours."]}}